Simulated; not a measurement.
{"material": "amorphous Hf₂P₂O₉ on GaN", "family": "amorphous insulators on GaN and silicon carbide", "design": {"channel": "GaN", "host": "P", "guest": "Hf", "share": 0.5, "nitrogen": 0}, "what": "one periodic stack of amorphous Hf₂P₂O₉ and GaN(0001), with two interfaces", "formula": "Ga120Hf16H18N120O81P16", "method": "Quenched from the melt with the learned potential PET-MAD, and partly relaxed in r²SCAN with the channel's inner planes held. The barriers use this stack's line-up, HSE06 edges for the channel, and dielectric-dependent PBE0 edges for the vibrating glass. The channel is two mirrored halves, whose backs are capped with hydrogen and face each other across a gap.", "check_against_measurements": {"summary": "Barriers for holes were compared with 18 photoemission values from three groups, mostly of simple oxides on GaN. A change of insulator within one group's values was 0.63 eV off, against 1.03 eV for predicting no change, but among the metal oxides alone it was hardly better than predicting no change. Barriers for electrons failed the same check (1.6 eV off, no better than no change), and oxynitrides, the interface's own dipole and the other properties are unchecked.", "properties": {"barrier for holes": {"bar": "missed, with an error in a change of 0.63 eV, where 0.5 was allowed and predicting no change gives 1.03", "least_change_taken_as_resolved": "0.65 eV"}}, "failed": {"barrier for electrons": "an error in a change of 1.63 eV, against a bar of 0.50 and 1.60 for predicting no change"}}, "known_limit": "Against 12 measured cases on GaN and SiC, ten of this method's conduction edges were within about 0.8 eV, as often high as low. MgO's was about 3 eV too low, and that of an oxide of Al and Ti 1.5 eV too high. So a change in the barrier for electrons between insulators was no better than predicting none.", "caveats": ["By our own rule, a cell is partly crystallised if its cations' strongest Bragg peak is over half a perfect crystal's. Glassy ones have 0.15 to 0.4 of it, and some lie between.", "The hybrid's gaps of these glasses can miss those of real films by about 2 eV either way. Silica's is 9.9 eV against a measured 8.9 (Afanas'ev and Stesmans, 2000), and MgO's barriers on GaN are 2.3 eV for holes and 0.1 for electrons, against a measured 1.2 and 2.8 (Supardan and colleagues, 2019)."], "against_photoemission": "This very pair wasn't compared. In the check's HfO₂ on GaN, the barrier for holes is 0.31 eV above the median of 2 series of measurements (whose values span 1.3 eV). This design may miss by another amount.", "quench_ps": 13.8, "partly_crystallised": false, "strongest_bragg_peak_of_the_cations": 0.205, "barriers_ev": {"electrons": 3.648, "holes": 1.515}, "r2scan_gap_at_one_k_point_ev": 2.215, "largest_force_left_ev_angstrom": 0.052, "structure_from_learned_potential": {"lattice_angstrom": [[9.567, 5.524, 0.0], [-9.567, 5.524, 0.0], [0.0, 0.0, 47.088]], "sites_fractional": [["Ga", 0.0006, 0.5026, 0.5931], ["Ga", 0.1727, 0.8335, 0.5948], ["Ga", 0.0085, 0.0021, 0.5959], ["Ga", 0.1739, 0.3378, 0.5963], ["Ga", 0.3333, 0.6656, 0.5947], ["Ga", 0.3403, 0.1751, 0.5982], ["Ga", 0.5119, 0.5067, 0.5966], ["Ga", 0.6646, 0.8334, 0.5962], ["Ga", 0.4977, 0.999, 0.5971], ["Ga", 0.6703, 0.3362, 0.5966], ["Ga", 0.8405, 0.6748, 0.5972], ["Ga", 0.8341, 0.1675, 0.5892], ["N", 0.1686, 0.667, 0.5799], ["N", 0.3339, 0.0054, 0.5828], ["N", 0.1712, 0.1693, 0.5827], ["N", 0.3416, 0.5033, 0.5821], ["N", 0.4989, 0.8348, 0.5823], ["N", 0.5056, 0.3377, 0.5821], ["N", 0.6751, 0.6726, 0.5821], ["N", 0.8379, 0.0009, 0.5833], ["N", 0.6668, 0.1652, 0.5816], ["N", 0.8341, 0.5052, 0.5826], ["N", 0.0058, 0.8349, 0.5821], ["N", 0.0033, 0.3345, 0.5823], ["Ga", 0.1676, 0.6675, 0.5397], ["Ga", 0.3333, 0.0014, 0.5413], ["Ga", 0.1682, 0.167, 0.5413], ["Ga", 0.3353, 0.5008, 0.541], ["Ga", 0.4995, 0.8337, 0.541], ["Ga", 0.5001, 0.3338, 0.5412], ["Ga", 0.6675, 0.6666, 0.541], ["Ga", 0.8339, 0.9981, 0.5405], ["Ga", 0.6646, 0.1663, 0.5401], ["Ga", 0.8323, 0.501, 0.541], ["Ga", 0.0005, 0.8326, 0.5408], ["Ga", 0.0023, 0.3348, 0.54], ["N", 0.0, 0.5, 0.5271], ["N", 0.1667, 0.8333, 0.5271], ["N", 0.0, 0.0, 0.5271], ["N", 0.1667, 0.3333, 0.5271], ["N", 0.3333, 0.6667, 0.5271], ["N", 0.3333, 0.1667, 0.5271], ["N", 0.5, 0.5, 0.5271], ["N", 0.6667, 0.8333, 0.5271], ["N", 0.5, 0.0, 0.5271], ["N", 0.6667, 0.3333, 0.5271], ["N", 0.8333, 0.6667, 0.5271], ["N", 0.8333, 0.1667, 0.5271], ["Ga", 0.0, 0.5, 0.4855], ["Ga", 0.1667, 0.8333, 0.4855], ["Ga", 0.0, 0.0, 0.4855], ["Ga", 0.1667, 0.3333, 0.4855], ["Ga", 0.3333, 0.6667, 0.4855], ["Ga", 0.3333, 0.1667, 0.4855], ["Ga", 0.5, 0.5, 0.4855], ["Ga", 0.6667, 0.8333, 0.4855], ["Ga", 0.5, 0.0, 0.4855], ["Ga", 0.6667, 0.3333, 0.4855], ["Ga", 0.8333, 0.6667, 0.4855], ["Ga", 0.8333, 0.1667, 0.4855], ["N", 0.1667, 0.6667, 0.472], ["N", 0.3333, 1.0, 0.472], ["N", 0.1667, 0.1667, 0.472], ["N", 0.3333, 0.5, 0.472], ["N", 0.5, 0.8333, 0.472], ["N", 0.5, 0.3333, 0.472], ["N", 0.6667, 0.6667, 0.472], ["N", 0.8333, 1.0, 0.472], ["N", 0.6667, 0.1667, 0.472], ["N", 0.8333, 0.5, 0.472], ["N", 0.0, 0.8333, 0.472], ["N", 1.0, 0.3333, 0.472], ["Ga", 0.1667, 0.6667, 0.4304], ["Ga", 0.3333, 1.0, 0.4304], ["Ga", 0.1667, 0.1667, 0.4304], ["Ga", 0.3333, 0.5, 0.4304], ["Ga", 0.5, 0.8333, 0.4304], ["Ga", 0.5, 0.3333, 0.4304], ["Ga", 0.6667, 0.6667, 0.4304], ["Ga", 0.8333, 1.0, 0.4304], ["Ga", 0.6667, 0.1667, 0.4304], ["Ga", 0.8333, 0.5, 0.4304], ["Ga", 0.0, 0.8333, 0.4304], ["Ga", 1.0, 0.3333, 0.4304], ["N", 0.0, 0.5, 0.4168], ["N", 0.1667, 0.8333, 0.4168], ["N", 0.0, 0.0, 0.4168], ["N", 0.1667, 0.3333, 0.4168], ["N", 0.3333, 0.6667, 0.4168], ["N", 0.3333, 0.1667, 0.4168], ["N", 0.5, 0.5, 0.4168], ["N", 0.6667, 0.8333, 0.4168], ["N", 0.5, 0.0, 0.4168], ["N", 0.6667, 0.3333, 0.4168], ["N", 0.8333, 0.6667, 0.4168], ["N", 0.8333, 0.1667, 0.4168], ["Ga", 0.0, 0.5, 0.3752], ["Ga", 0.1667, 0.8333, 0.3752], ["Ga", 0.0, 0.0, 0.3752], ["Ga", 0.1667, 0.3333, 0.3752], ["Ga", 0.3333, 0.6667, 0.3752], ["Ga", 0.3333, 0.1667, 0.3752], ["Ga", 0.5, 0.5, 0.3752], ["Ga", 0.6667, 0.8333, 0.3752], ["Ga", 0.5, 0.0, 0.3752], ["Ga", 0.6667, 0.3333, 0.3752], ["Ga", 0.8333, 0.6667, 0.3752], ["Ga", 0.8333, 0.1667, 0.3752], ["N", 0.1667, 0.6667, 0.3616], ["N", 0.3333, 1.0, 0.3616], ["N", 0.1667, 0.1667, 0.3616], ["N", 0.3333, 0.5, 0.3616], ["N", 0.5, 0.8333, 0.3616], ["N", 0.5, 0.3333, 0.3616], ["N", 0.6667, 0.6667, 0.3616], ["N", 0.8333, 1.0, 0.3616], ["N", 0.6667, 0.1667, 0.3616], ["N", 0.8333, 0.5, 0.3616], ["N", 0.0, 0.8333, 0.3616], ["N", 1.0, 0.3333, 0.3616], ["H", 0.3333, 1.0, 0.34], ["H", 0.1667, 0.1667, 0.34], ["H", 0.3333, 0.5, 0.34], ["H", 0.5, 0.8333, 0.34], ["H", 0.6667, 0.6667, 0.34], ["H", 0.6667, 0.1667, 0.34], ["H", 0.8333, 0.5, 0.34], ["H", 0.0, 0.8333, 0.34], ["H", 1.0, 0.3333, 0.34], ["Ga", 0.9973, 0.498, 0.0007], ["Ga", 0.1655, 0.8353, 0.9978], ["Ga", 0.998, 0.001, 0.0007], ["Ga", 0.1613, 0.3318, 0.0027], ["Ga", 0.3357, 0.6701, 0.9969], ["Ga", 0.33, 0.1653, 0.0038], ["Ga", 0.4995, 0.4997, 0.0017], ["Ga", 0.6642, 0.8342, 0.9988], ["Ga", 0.4917, 0.9939, 0.0009], ["Ga", 0.6598, 0.3281, 0.9982], ["Ga", 0.8313, 0.6681, 0.9988], ["Ga", 0.8271, 0.1618, 0.005], ["N", 0.1657, 0.6668, 0.0113], ["N", 0.3268, 0.9972, 0.0149], ["N", 0.1617, 0.1675, 0.0149], ["N", 0.3298, 0.4994, 0.0123], ["N", 0.4977, 0.8307, 0.0142], ["N", 0.5, 0.3329, 0.0143], ["N", 0.6657, 0.6679, 0.0134], ["N", 0.8313, 0.9965, 0.0144], ["N", 0.6591, 0.164, 0.0136], ["N", 0.8282, 0.4967, 0.0116], ["N", 0.9995, 0.834, 0.0133], ["N", 0.9974, 0.3335, 0.0155], ["Ga", 0.1677, 0.6678, 0.054], ["Ga", 0.332, 0.9984, 0.0556], ["Ga", 0.1654, 0.1663, 0.0561], ["Ga", 0.3334, 0.5012, 0.0549], ["Ga", 0.5, 0.8326, 0.0549], ["Ga", 0.501, 0.3336, 0.0556], ["Ga", 0.6676, 0.668, 0.0548], ["Ga", 0.8329, 0.998, 0.0557], ["Ga", 0.6642, 0.1664, 0.0554], ["Ga", 0.8322, 0.4997, 0.0543], ["Ga", 0.0007, 0.8333, 0.0546], ["Ga", 0.0003, 0.3341, 0.0564], ["N", 0.0, 0.5, 0.0687], ["N", 0.1667, 0.8333, 0.0687], ["N", 0.0, 0.0, 0.0687], ["N", 0.1667, 0.3333, 0.0687], ["N", 0.3333, 0.6667, 0.0687], ["N", 0.3333, 0.1667, 0.0687], ["N", 0.5, 0.5, 0.0687], ["N", 0.6667, 0.8333, 0.0687], ["N", 0.5, 0.0, 0.0687], ["N", 0.6667, 0.3333, 0.0687], ["N", 0.8333, 0.6667, 0.0687], ["N", 0.8333, 0.1667, 0.0687], ["Ga", 0.0, 0.5, 0.1103], ["Ga", 0.1667, 0.8333, 0.1103], ["Ga", 0.0, 0.0, 0.1103], ["Ga", 0.1667, 0.3333, 0.1103], ["Ga", 0.3333, 0.6667, 0.1103], ["Ga", 0.3333, 0.1667, 0.1103], ["Ga", 0.5, 0.5, 0.1103], ["Ga", 0.6667, 0.8333, 0.1103], ["Ga", 0.5, 0.0, 0.1103], ["Ga", 0.6667, 0.3333, 0.1103], ["Ga", 0.8333, 0.6667, 0.1103], ["Ga", 0.8333, 0.1667, 0.1103], ["N", 0.1667, 0.6667, 0.1239], ["N", 0.3333, 1.0, 0.1239], ["N", 0.1667, 0.1667, 0.1239], ["N", 0.3333, 0.5, 0.1239], ["N", 0.5, 0.8333, 0.1239], ["N", 0.5, 0.3333, 0.1239], ["N", 0.6667, 0.6667, 0.1239], ["N", 0.8333, 1.0, 0.1239], ["N", 0.6667, 0.1667, 0.1239], ["N", 0.8333, 0.5, 0.1239], ["N", 0.0, 0.8333, 0.1239], ["N", 1.0, 0.3333, 0.1239], ["Ga", 0.1667, 0.6667, 0.1655], ["Ga", 0.3333, 1.0, 0.1655], ["Ga", 0.1667, 0.1667, 0.1655], ["Ga", 0.3333, 0.5, 0.1655], ["Ga", 0.5, 0.8333, 0.1655], ["Ga", 0.5, 0.3333, 0.1655], ["Ga", 0.6667, 0.6667, 0.1655], ["Ga", 0.8333, 1.0, 0.1655], ["Ga", 0.6667, 0.1667, 0.1655], ["Ga", 0.8333, 0.5, 0.1655], ["Ga", 0.0, 0.8333, 0.1655], ["Ga", 1.0, 0.3333, 0.1655], ["N", 0.0, 0.5, 0.1791], ["N", 0.1667, 0.8333, 0.1791], ["N", 0.0, 0.0, 0.1791], ["N", 0.1667, 0.3333, 0.1791], ["N", 0.3333, 0.6667, 0.1791], ["N", 0.3333, 0.1667, 0.1791], ["N", 0.5, 0.5, 0.1791], ["N", 0.6667, 0.8333, 0.1791], ["N", 0.5, 0.0, 0.1791], ["N", 0.6667, 0.3333, 0.1791], ["N", 0.8333, 0.6667, 0.1791], ["N", 0.8333, 0.1667, 0.1791], ["Ga", 0.0, 0.5, 0.2206], ["Ga", 0.1667, 0.8333, 0.2206], ["Ga", 0.0, 0.0, 0.2206], ["Ga", 0.1667, 0.3333, 0.2206], ["Ga", 0.3333, 0.6667, 0.2206], ["Ga", 0.3333, 0.1667, 0.2206], ["Ga", 0.5, 0.5, 0.2206], ["Ga", 0.6667, 0.8333, 0.2206], ["Ga", 0.5, 0.0, 0.2206], ["Ga", 0.6667, 0.3333, 0.2206], ["Ga", 0.8333, 0.6667, 0.2206], ["Ga", 0.8333, 0.1667, 0.2206], ["N", 0.1667, 0.6667, 0.2342], ["N", 0.3333, 1.0, 0.2342], ["N", 0.1667, 0.1667, 0.2342], ["N", 0.3333, 0.5, 0.2342], ["N", 0.5, 0.8333, 0.2342], ["N", 0.5, 0.3333, 0.2342], ["N", 0.6667, 0.6667, 0.2342], ["N", 0.8333, 1.0, 0.2342], ["N", 0.6667, 0.1667, 0.2342], ["N", 0.8333, 0.5, 0.2342], ["N", 0.0, 0.8333, 0.2342], ["N", 1.0, 0.3333, 0.2342], ["H", 0.3333, 1.0, 0.2559], ["H", 0.1667, 0.1667, 0.2559], ["H", 0.3333, 0.5, 0.2559], ["H", 0.5, 0.8333, 0.2559], ["H", 0.6667, 0.6667, 0.2559], ["H", 0.6667, 0.1667, 0.2559], ["H", 0.8333, 0.5, 0.2559], ["H", 0.0, 0.8333, 0.2559], ["H", 1.0, 0.3333, 0.2559], ["O", 0.7097, 0.4389, 0.8182], ["O", 0.502, 0.606, 0.7853], ["O", 0.6473, 0.1446, 0.6879], ["O", 0.4404, 0.9599, 0.9641], ["O", 0.702, 0.5877, 0.697], ["O", 0.4571, 0.9262, 0.8619], ["O", 0.8451, 0.1808, 0.9663], ["P", 0.1515, 0.6412, 0.6435], ["O", 0.6111, 0.7927, 0.6971], ["O", 0.261, 0.8345, 0.8985], ["O", 0.6859, 0.2651, 0.9062], ["O", 0.5369, 0.3377, 0.6851], ["P", 0.9756, 0.2642, 0.891], ["O", 0.3009, 0.298, 0.8111], ["O", 0.1949, 0.3406, 0.6341], ["O", 0.0365, 0.9836, 0.6342], ["O", 0.995, 0.1302, 0.8943], ["O", 0.142, 0.6457, 0.6754], ["O", 0.6475, 0.8191, 0.6337], ["P", 0.845, 0.5878, 0.8111], ["O", 0.2482, 0.8762, 0.7288], ["P", 0.5972, 0.2908, 0.9269], ["Hf", 0.2661, 0.5155, 0.8592], ["O", 0.2783, 0.6323, 0.6327], ["O", 0.8306, 0.2321, 0.7962], ["P", 0.3682, 0.9488, 0.7506], ["Hf", 0.2456, 0.8621, 0.6861], ["O", 0.3863, 0.6316, 0.724], ["O", 0.8158, 0.6679, 0.7881], ["Hf", 0.8779, 0.8567, 0.8121], ["Hf", 0.5313, 0.174, 0.6576], ["O", 0.499, 0.2138, 0.802], ["O", 0.5174, 0.404, 0.7322], ["O", 0.3113, 0.1693, 0.9656], ["Hf", 0.6346, 0.0875, 0.8799], ["O", 0.1078, 0.3015, 0.9589], ["P", 0.9588, 0.8616, 0.6553], ["O", 0.236, 0.6883, 0.8547], ["Hf", 0.9888, 0.8544, 0.9383], ["O", 0.4444, 0.5882, 0.8381], ["O", 0.1134, 0.3951, 0.8893], ["O", 0.3536, 0.3803, 0.9238], ["P", 0.5202, 0.6889, 0.8133], ["O", 0.9128, 0.959, 0.8524], ["P", 0.8711, 0.1447, 0.7763], ["O", 0.5276, 0.975, 0.9146], ["P", 0.8728, 0.9694, 0.8822], ["O", 0.9242, 0.2776, 0.9215], ["O", 0.4513, 0.8735, 0.7519], ["P", 0.5042, 0.489, 0.9316], ["O", 0.8407, 0.0039, 0.7879], ["O", 0.2652, 0.2898, 0.6932], ["O", 0.2851, 0.3343, 0.8645], ["Hf", 0.3808, 0.6718, 0.7653], ["O", 0.8598, 0.7213, 0.6374], ["O", 0.4754, 0.1016, 0.7395], ["O", 0.35, 0.0703, 0.6873], ["P", 0.4517, 0.7084, 0.6962], ["Hf", 0.2622, 0.1059, 0.793], ["Hf", 0.3358, 0.9711, 0.9318], ["O", 0.7338, 0.9668, 0.8858], ["O", 0.6622, 0.8558, 0.9607], ["Hf", 0.3518, 0.3749, 0.6566], ["O", 0.6271, 0.2135, 0.8471], ["O", 0.2744, 0.1126, 0.8421], ["O", 0.8529, 0.8724, 0.6736], ["O", 0.7906, 0.1264, 0.7477], ["P", 0.3375, 0.7942, 0.8761], ["O", 0.4767, 0.0086, 0.6346], ["O", 0.2565, 0.1575, 0.7533], ["O", 0.6801, 0.3121, 0.6338], ["Hf", 0.0337, 0.4169, 0.7957], ["O", 0.4454, 0.1791, 0.9209], ["O", 0.3928, 0.7054, 0.8917], ["O", 0.5246, 0.492, 0.9635], ["O", 0.8842, 0.8723, 0.9034], ["O", 0.9503, 0.5436, 0.8027], ["Hf", 0.677, 0.1904, 0.7262], ["O", 0.643, 0.3018, 0.9579], ["O", 0.0171, 0.0187, 0.9604], ["O", 0.3599, 0.6747, 0.9585], ["Hf", 0.3518, 0.2154, 0.7171], ["O", 0.0138, 0.522, 0.6319], ["Hf", 0.6573, 0.703, 0.663], ["O", 0.7312, 0.3932, 0.7211], ["O", 0.0278, 0.2516, 0.7719], ["O", 0.8848, 0.6883, 0.8362], ["O", 0.1863, 0.5559, 0.7723], ["O", 0.1554, 0.8467, 0.9578], ["P", 0.5833, 0.293, 0.8272], ["O", 0.8552, 0.6985, 0.9608], ["O", 0.3772, 0.2202, 0.6366], ["O", 0.859, 0.2299, 0.8709], ["P", 0.9695, 0.3058, 0.9532], ["O", 0.3986, 0.808, 0.6881], ["O", 0.1779, 0.7897, 0.6335], ["P", 0.3288, 0.2681, 0.8415], ["O", 0.5512, 0.6307, 0.9192], ["O", 0.1726, 0.0154, 0.9177], ["Hf", 0.5124, 0.7918, 0.9332], ["O", 0.4294, 0.5923, 0.6742], ["O", 0.4972, 0.3441, 0.846], ["Hf", 0.2027, 0.1847, 0.9369], ["O", 0.4453, 0.7696, 0.8054], ["O", 0.0633, 0.8519, 0.6748], ["O", 0.0693, 0.9658, 0.7999], ["O", 0.5388, 0.5206, 0.6357], ["O", 0.1252, 0.4252, 0.8306], ["O", 0.311, 0.9566, 0.7791], ["P", 0.6307, 0.4433, 0.7091], ["O", 0.9922, 0.4482, 0.9616], ["O", 0.6705, 0.7796, 0.8222], ["O", 0.6039, 0.435, 0.9188]]}, "structure_after_r2scan": {"lattice_angstrom": [[9.567, 5.524, 0.0], [-9.567, 5.524, 0.0], [0.0, 0.0, 47.088]], "sites_fractional": [["Ga", 0.9998, 0.5, 0.593], ["Ga", 0.1711, 0.8306, 0.5945], ["Ga", 0.0071, 0.9985, 0.5964], ["Ga", 0.1729, 0.3348, 0.5964], ["Ga", 0.3321, 0.6638, 0.5952], ["Ga", 0.3389, 0.1709, 0.5982], ["Ga", 0.5095, 0.5034, 0.597], ["Ga", 0.6628, 0.8299, 0.5963], ["Ga", 0.4976, 0.9963, 0.5965], ["Ga", 0.6683, 0.3325, 0.597], ["Ga", 0.8391, 0.6718, 0.5973], ["Ga", 0.8334, 0.1655, 0.5898], ["N", 0.1679, 0.6645, 0.5798], ["N", 0.3331, 0.0023, 0.5826], ["N", 0.1696, 0.1658, 0.583], ["N", 0.34, 0.5014, 0.5824], ["N", 0.498, 0.8316, 0.5821], ["N", 0.5038, 0.3349, 0.5824], ["N", 0.6735, 0.6689, 0.5823], ["N", 0.8369, 0.9983, 0.5836], ["N", 0.6664, 0.1634, 0.5816], ["N", 0.8327, 0.5021, 0.5829], ["N", 0.0041, 0.8324, 0.5821], ["N", 0.0029, 0.3322, 0.5823], ["Ga", 0.1677, 0.6673, 0.5397], ["Ga", 0.3331, 0.0011, 0.5413], ["Ga", 0.168, 0.1665, 0.5415], ["Ga", 0.3352, 0.5007, 0.5412], ["Ga", 0.4992, 0.8331, 0.541], ["Ga", 0.5, 0.3336, 0.5414], ["Ga", 0.6673, 0.666, 0.5412], ["Ga", 0.8338, 0.9979, 0.5407], ["Ga", 0.6647, 0.1662, 0.5403], ["Ga", 0.832, 0.5007, 0.5412], ["Ga", 0.0002, 0.8324, 0.5409], ["Ga", 0.0022, 0.3344, 0.5401], ["N", 0.0, 0.5, 0.5271], ["N", 0.1667, 0.8333, 0.5271], ["N", 0.0, 0.0, 0.5271], ["N", 0.1667, 0.3333, 0.5271], ["N", 0.3333, 0.6667, 0.5271], ["N", 0.3333, 0.1667, 0.5271], ["N", 0.5, 0.5, 0.5271], ["N", 0.6667, 0.8333, 0.5271], ["N", 0.5, 0.0, 0.5271], ["N", 0.6667, 0.3333, 0.5271], ["N", 0.8333, 0.6667, 0.5271], ["N", 0.8333, 0.1667, 0.5271], ["Ga", 0.0, 0.5, 0.4855], ["Ga", 0.1667, 0.8333, 0.4855], ["Ga", 0.0, 0.0, 0.4855], ["Ga", 0.1667, 0.3333, 0.4855], ["Ga", 0.3333, 0.6667, 0.4855], ["Ga", 0.3333, 0.1667, 0.4855], ["Ga", 0.5, 0.5, 0.4855], ["Ga", 0.6667, 0.8333, 0.4855], ["Ga", 0.5, 0.0, 0.4855], ["Ga", 0.6667, 0.3333, 0.4855], ["Ga", 0.8333, 0.6667, 0.4855], ["Ga", 0.8333, 0.1667, 0.4855], ["N", 0.1667, 0.6667, 0.472], ["N", 0.3333, 1.0, 0.472], ["N", 0.1667, 0.1667, 0.472], ["N", 0.3333, 0.5, 0.472], ["N", 0.5, 0.8333, 0.472], ["N", 0.5, 0.3333, 0.472], ["N", 0.6667, 0.6667, 0.472], ["N", 0.8333, 1.0, 0.472], ["N", 0.6667, 0.1667, 0.472], ["N", 0.8333, 0.5, 0.472], ["N", 0.0, 0.8333, 0.472], ["N", 1.0, 0.3333, 0.472], ["Ga", 0.1667, 0.6667, 0.4304], ["Ga", 0.3333, 1.0, 0.4304], ["Ga", 0.1667, 0.1667, 0.4304], ["Ga", 0.3333, 0.5, 0.4304], ["Ga", 0.5, 0.8333, 0.4304], ["Ga", 0.5, 0.3333, 0.4304], ["Ga", 0.6667, 0.6667, 0.4304], ["Ga", 0.8333, 1.0, 0.4304], ["Ga", 0.6667, 0.1667, 0.4304], ["Ga", 0.8333, 0.5, 0.4304], ["Ga", 0.0, 0.8333, 0.4304], ["Ga", 1.0, 0.3333, 0.4304], ["N", 0.0, 0.5, 0.4168], ["N", 0.1667, 0.8333, 0.4168], ["N", 0.0, 0.0, 0.4168], ["N", 0.1667, 0.3333, 0.4168], ["N", 0.3333, 0.6667, 0.4168], ["N", 0.3333, 0.1667, 0.4168], ["N", 0.5, 0.5, 0.4168], ["N", 0.6667, 0.8333, 0.4168], ["N", 0.5, 0.0, 0.4168], ["N", 0.6667, 0.3333, 0.4168], ["N", 0.8333, 0.6667, 0.4168], ["N", 0.8333, 0.1667, 0.4168], ["Ga", 0.0, 0.5, 0.3752], ["Ga", 0.1667, 0.8333, 0.3752], ["Ga", 0.0, 0.0, 0.3752], ["Ga", 0.1667, 0.3333, 0.3752], ["Ga", 0.3333, 0.6667, 0.3752], ["Ga", 0.3333, 0.1667, 0.3752], ["Ga", 0.5, 0.5, 0.3752], ["Ga", 0.6667, 0.8333, 0.3752], ["Ga", 0.5, 0.0, 0.3752], ["Ga", 0.6667, 0.3333, 0.3752], ["Ga", 0.8333, 0.6667, 0.3752], ["Ga", 0.8333, 0.1667, 0.3752], ["N", 0.1667, 0.6667, 0.3616], ["N", 0.3333, 1.0, 0.3616], ["N", 0.1667, 0.1667, 0.3616], ["N", 0.3333, 0.5, 0.3616], ["N", 0.5, 0.8333, 0.3616], ["N", 0.5, 0.3333, 0.3616], ["N", 0.6667, 0.6667, 0.3616], ["N", 0.8333, 1.0, 0.3616], ["N", 0.6667, 0.1667, 0.3616], ["N", 0.8333, 0.5, 0.3616], ["N", 0.0, 0.8333, 0.3616], ["N", 1.0, 0.3333, 0.3616], ["H", 0.3333, 1.0, 0.34], ["H", 0.1667, 0.1667, 0.34], ["H", 0.3333, 0.5, 0.34], ["H", 0.5, 0.8333, 0.34], ["H", 0.6667, 0.6667, 0.34], ["H", 0.6667, 0.1667, 0.34], ["H", 0.8333, 0.5, 0.34], ["H", 0.0, 0.8333, 0.34], ["H", 1.0, 0.3333, 0.34], ["Ga", 0.9976, 0.4998, 0.0009], ["Ga", 0.1657, 0.8366, 0.9972], ["Ga", 0.9987, 0.0024, 0.0002], ["Ga", 0.161, 0.3333, 0.0027], ["Ga", 0.3354, 0.6702, 0.9974], ["Ga", 0.3311, 0.1664, 0.003], ["Ga", 0.5, 0.5018, 0.0022], ["Ga", 0.6648, 0.8353, 0.9989], ["Ga", 0.4914, 0.9921, 0.0002], ["Ga", 0.6603, 0.3305, 0.998], ["Ga", 0.8317, 0.6703, 0.9983], ["Ga", 0.8266, 0.1626, 0.0049], ["N", 0.1657, 0.6684, 0.0115], ["N", 0.3283, 0.9982, 0.0143], ["N", 0.1633, 0.1691, 0.0144], ["N", 0.3297, 0.4997, 0.0128], ["N", 0.4981, 0.8311, 0.0145], ["N", 0.5, 0.3338, 0.0142], ["N", 0.667, 0.6697, 0.0136], ["N", 0.8327, 0.9984, 0.0144], ["N", 0.6581, 0.1645, 0.0132], ["N", 0.8284, 0.4986, 0.0116], ["N", 0.0005, 0.8359, 0.0132], ["N", 0.9973, 0.3344, 0.0157], ["Ga", 0.1677, 0.6682, 0.054], ["Ga", 0.3322, 0.9985, 0.0552], ["Ga", 0.1656, 0.1664, 0.0557], ["Ga", 0.3332, 0.501, 0.055], ["Ga", 0.5, 0.8329, 0.055], ["Ga", 0.5008, 0.3335, 0.0554], ["Ga", 0.668, 0.6684, 0.0548], ["Ga", 0.8331, 0.9982, 0.0555], ["Ga", 0.6637, 0.1663, 0.0551], ["Ga", 0.832, 0.5, 0.0542], ["Ga", 0.0007, 0.8336, 0.0544], ["Ga", 0.0002, 0.3341, 0.0565], ["N", 0.0, 0.5, 0.0687], ["N", 0.1667, 0.8333, 0.0687], ["N", 0.0, 0.0, 0.0687], ["N", 0.1667, 0.3333, 0.0687], ["N", 0.3333, 0.6667, 0.0687], ["N", 0.3333, 0.1667, 0.0687], ["N", 0.5, 0.5, 0.0687], ["N", 0.6667, 0.8333, 0.0687], ["N", 0.5, 0.0, 0.0687], ["N", 0.6667, 0.3333, 0.0687], ["N", 0.8333, 0.6667, 0.0687], ["N", 0.8333, 0.1667, 0.0687], ["Ga", 0.0, 0.5, 0.1103], ["Ga", 0.1667, 0.8333, 0.1103], ["Ga", 0.0, 0.0, 0.1103], ["Ga", 0.1667, 0.3333, 0.1103], ["Ga", 0.3333, 0.6667, 0.1103], ["Ga", 0.3333, 0.1667, 0.1103], ["Ga", 0.5, 0.5, 0.1103], ["Ga", 0.6667, 0.8333, 0.1103], ["Ga", 0.5, 0.0, 0.1103], ["Ga", 0.6667, 0.3333, 0.1103], ["Ga", 0.8333, 0.6667, 0.1103], ["Ga", 0.8333, 0.1667, 0.1103], ["N", 0.1667, 0.6667, 0.1239], ["N", 0.3333, 1.0, 0.1239], ["N", 0.1667, 0.1667, 0.1239], ["N", 0.3333, 0.5, 0.1239], ["N", 0.5, 0.8333, 0.1239], ["N", 0.5, 0.3333, 0.1239], ["N", 0.6667, 0.6667, 0.1239], ["N", 0.8333, 1.0, 0.1239], ["N", 0.6667, 0.1667, 0.1239], ["N", 0.8333, 0.5, 0.1239], ["N", 0.0, 0.8333, 0.1239], ["N", 1.0, 0.3333, 0.1239], ["Ga", 0.1667, 0.6667, 0.1655], ["Ga", 0.3333, 1.0, 0.1655], ["Ga", 0.1667, 0.1667, 0.1655], ["Ga", 0.3333, 0.5, 0.1655], ["Ga", 0.5, 0.8333, 0.1655], ["Ga", 0.5, 0.3333, 0.1655], ["Ga", 0.6667, 0.6667, 0.1655], ["Ga", 0.8333, 1.0, 0.1655], ["Ga", 0.6667, 0.1667, 0.1655], ["Ga", 0.8333, 0.5, 0.1655], ["Ga", 0.0, 0.8333, 0.1655], ["Ga", 1.0, 0.3333, 0.1655], ["N", 0.0, 0.5, 0.1791], ["N", 0.1667, 0.8333, 0.1791], ["N", 0.0, 0.0, 0.1791], ["N", 0.1667, 0.3333, 0.1791], ["N", 0.3333, 0.6667, 0.1791], ["N", 0.3333, 0.1667, 0.1791], ["N", 0.5, 0.5, 0.1791], ["N", 0.6667, 0.8333, 0.1791], ["N", 0.5, 0.0, 0.1791], ["N", 0.6667, 0.3333, 0.1791], ["N", 0.8333, 0.6667, 0.1791], ["N", 0.8333, 0.1667, 0.1791], ["Ga", 0.0, 0.5, 0.2206], ["Ga", 0.1667, 0.8333, 0.2206], ["Ga", 0.0, 0.0, 0.2206], ["Ga", 0.1667, 0.3333, 0.2206], ["Ga", 0.3333, 0.6667, 0.2206], ["Ga", 0.3333, 0.1667, 0.2206], ["Ga", 0.5, 0.5, 0.2206], ["Ga", 0.6667, 0.8333, 0.2206], ["Ga", 0.5, 0.0, 0.2206], ["Ga", 0.6667, 0.3333, 0.2206], ["Ga", 0.8333, 0.6667, 0.2206], ["Ga", 0.8333, 0.1667, 0.2206], ["N", 0.1667, 0.6667, 0.2342], ["N", 0.3333, 1.0, 0.2342], ["N", 0.1667, 0.1667, 0.2342], ["N", 0.3333, 0.5, 0.2342], ["N", 0.5, 0.8333, 0.2342], ["N", 0.5, 0.3333, 0.2342], ["N", 0.6667, 0.6667, 0.2342], ["N", 0.8333, 1.0, 0.2342], ["N", 0.6667, 0.1667, 0.2342], ["N", 0.8333, 0.5, 0.2342], ["N", 0.0, 0.8333, 0.2342], ["N", 1.0, 0.3333, 0.2342], ["H", 0.3333, 1.0, 0.2559], ["H", 0.1667, 0.1667, 0.2559], ["H", 0.3333, 0.5, 0.2559], ["H", 0.5, 0.8333, 0.2559], ["H", 0.6667, 0.6667, 0.2559], ["H", 0.6667, 0.1667, 0.2559], ["H", 0.8333, 0.5, 0.2559], ["H", 0.0, 0.8333, 0.2559], ["H", 1.0, 0.3333, 0.2559], ["O", 0.7128, 0.4566, 0.8206], ["O", 0.5031, 0.6005, 0.7887], ["O", 0.6457, 0.1324, 0.6881], ["O", 0.4399, 0.9458, 0.9633], ["O", 0.695, 0.5743, 0.6957], ["O", 0.4656, 0.9423, 0.8628], ["O", 0.8441, 0.1845, 0.9663], ["P", 0.1475, 0.64, 0.6434], ["O", 0.6042, 0.7853, 0.6972], ["O", 0.2688, 0.852, 0.8992], ["O", 0.6956, 0.286, 0.9062], ["O", 0.53, 0.3224, 0.6854], ["P", 0.9837, 0.2797, 0.8915], ["O", 0.2991, 0.302, 0.813], ["O", 0.1954, 0.3355, 0.6342], ["O", 0.0295, 0.975, 0.635], ["O", 0.0039, 0.1456, 0.8944], ["O", 0.1334, 0.6412, 0.6753], ["O", 0.6406, 0.8077, 0.6336], ["P", 0.8529, 0.6, 0.8129], ["O", 0.2446, 0.8755, 0.7329], ["P", 0.603, 0.307, 0.9266], ["Hf", 0.2732, 0.5284, 0.8612], ["O", 0.2784, 0.6363, 0.6332], ["O", 0.834, 0.2379, 0.7973], ["P", 0.372, 0.9482, 0.7533], ["Hf", 0.2332, 0.8477, 0.6906], ["O", 0.3918, 0.6209, 0.7268], ["O", 0.827, 0.6803, 0.7894], ["Hf", 0.8877, 0.8694, 0.813], ["Hf", 0.5266, 0.1589, 0.6577], ["O", 0.5064, 0.2312, 0.8033], ["O", 0.5145, 0.3955, 0.7319], ["O", 0.3144, 0.1621, 0.9645], ["Hf", 0.6428, 0.1056, 0.8804], ["O", 0.1072, 0.304, 0.9592], ["P", 0.9528, 0.8527, 0.656], ["O", 0.2459, 0.7033, 0.8561], ["Hf", 0.9922, 0.8593, 0.9377], ["O", 0.454, 0.5979, 0.8415], ["O", 0.1211, 0.4115, 0.8918], ["O", 0.3561, 0.3895, 0.9254], ["P", 0.5274, 0.6918, 0.8157], ["O", 0.9211, 0.974, 0.8529], ["P", 0.8779, 0.153, 0.7777], ["O", 0.5347, 0.9976, 0.9153], ["P", 0.8803, 0.9855, 0.8825], ["O", 0.925, 0.2829, 0.9219], ["O", 0.4492, 0.8668, 0.7536], ["P", 0.5066, 0.5011, 0.9326], ["O", 0.8489, 0.0127, 0.7895], ["O", 0.2583, 0.2698, 0.6934], ["O", 0.284, 0.3416, 0.8661], ["Hf", 0.3846, 0.6676, 0.7677], ["O", 0.8559, 0.7133, 0.6378], ["O", 0.4793, 0.0963, 0.74], ["O", 0.3474, 0.0527, 0.6877], ["P", 0.4454, 0.6951, 0.6983], ["Hf", 0.2721, 0.114, 0.7948], ["Hf", 0.3432, 0.9883, 0.9321], ["O", 0.743, 0.9861, 0.8856], ["O", 0.665, 0.8635, 0.9612], ["Hf", 0.3473, 0.362, 0.6574], ["O", 0.6334, 0.2303, 0.8483], ["O", 0.2806, 0.1211, 0.8449], ["O", 0.8454, 0.8629, 0.674], ["O", 0.7991, 0.1306, 0.7486], ["P", 0.3469, 0.8112, 0.8771], ["O", 0.477, 0.9977, 0.6342], ["O", 0.2622, 0.1545, 0.7546], ["O", 0.6727, 0.3021, 0.6341], ["Hf", 0.0378, 0.4242, 0.7977], ["O", 0.4518, 0.1946, 0.92], ["O", 0.4025, 0.7251, 0.8936], ["O", 0.5297, 0.4988, 0.9643], ["O", 0.889, 0.8874, 0.9038], ["O", 0.9508, 0.5467, 0.8043], ["Hf", 0.68, 0.1838, 0.7259], ["O", 0.6441, 0.3106, 0.9578], ["O", 0.0206, 0.0231, 0.9602], ["O", 0.3591, 0.6707, 0.9594], ["Hf", 0.35, 0.2033, 0.7177], ["O", 0.0135, 0.5156, 0.6317], ["Hf", 0.65, 0.6942, 0.6634], ["O", 0.7274, 0.3834, 0.7204], ["O", 0.0345, 0.2604, 0.7737], ["O", 0.8979, 0.7014, 0.8377], ["O", 0.1889, 0.5605, 0.7737], ["O", 0.1589, 0.8546, 0.9577], ["P", 0.5875, 0.3098, 0.8289], ["O", 0.8587, 0.7061, 0.9606], ["O", 0.3723, 0.208, 0.6369], ["O", 0.8707, 0.2502, 0.8709], ["P", 0.9694, 0.3096, 0.9535], ["O", 0.383, 0.7889, 0.6921], ["O", 0.1665, 0.7838, 0.6329], ["P", 0.3294, 0.2751, 0.8434], ["O", 0.5507, 0.6428, 0.921], ["O", 0.1756, 0.0246, 0.9172], ["Hf", 0.5091, 0.8063, 0.9355], ["O", 0.4207, 0.5794, 0.676], ["O", 0.4986, 0.3562, 0.8478], ["Hf", 0.2054, 0.1905, 0.9369], ["O", 0.4535, 0.7727, 0.807], ["O", 0.0572, 0.8449, 0.676], ["O", 0.0792, 0.9735, 0.8011], ["O", 0.5322, 0.5116, 0.6362], ["O", 0.1349, 0.4406, 0.8324], ["O", 0.3268, 0.9658, 0.7823], ["P", 0.6255, 0.4316, 0.7087], ["O", 0.9925, 0.4521, 0.962], ["O", 0.6786, 0.7835, 0.8235], ["O", 0.6088, 0.4508, 0.9192]]}, "definitions": "The barrier for holes is the channel's valence edge less the insulator's, and that for electrons is the insulator's conduction edge less the channel's. By our own rule, the glass's valence edge passes over one filled level for every 20 anions, which in oxides usually puts it 0.2 to 0.7 eV under the highest, and with nitrogen can put it further. Its conduction edge passes over up to as many empty levels that are spread over fewer than ten atoms.", "run_times": ["r²SCAN and HSE06 on the channel's crystal (4 atoms): 11 s on 16 vCPUs (Intel Xeon).", "melt, quench and vibrations of the glass with PET-MAD, 6 runs (104 atoms): 1,494 to 1,848 s each on 4 vCPUs (AMD EPYC).", "r²SCAN relaxation of the glass in the DFT code, 6 runs (104 atoms): 165 to 645 s each on 16 vCPUs (AMD EPYC, Intel Xeon).", "levels of the glass in the DFT code, once with HSE06 and twice with dielectric-dependent PBE0, 6 runs (104 atoms): 415 to 674 s each on 16 vCPUs (AMD EPYC, Intel Xeon).", "melt and quench of the insulator on the channel with PET-MAD, 10 runs (281 atoms): 1,276 to 2,698 s each on 16 vCPUs (AMD EPYC).", "r²SCAN relaxation of the stack in the DFT code, 10 runs (371 atoms): 486 to 1,045 s each on 16 vCPUs (AMD EPYC, Intel Xeon)."]}